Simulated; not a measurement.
{"formula": "La2Si2O7", "space_group": "C2/m", "property": "refractive index and optical absorption", "method": {"name": "r²SCAN by independent particles, moved to HSE06's gap, without excitons, local fields, phonons or spin–orbit coupling", "program": "dft", "known_error": "In our tests on 54 crystals with direct gaps over 1.2 eV, it missed the refractive index measured below the gap by 3% on average, while Abbe numbers were about a quarter too high, and absorption near the edge was often only half the measured."}, "notes": ["r²SCAN misplaces the f levels of La, so the transitions from or to them are unreliable.", "The onsets share the error of HSE06's gap. In our tests on 19 crystals other than halides to which it gave over 6 eV, HSE06 missed the measured gap, mostly an edge of absorption, by 0.65 eV on average, and was usually too narrow.", "The remaining notes are on the crystal's structure and ground state.", "The gap in r²SCAN is typically 20 to 30% too narrow, by our tests."], "caution": "The crystal's structure or ground state is in some doubt; see the notes after the results.", "values": {"refractive_index_at_long_wavelengths": 1.74, "electronic_permittivity": 3.03, "refractive_index_at_589_nm": 1.76, "refractive_index_at_589_nm_by_polarisation": {"at 6° from c": 1.72, "along b": 1.78, "nearly perpendicular to the bc plane": 1.78}, "birefringence_at_long_wavelengths": 0.062, "birefringence_at_589_nm": 0.065, "abbe_number": 56, "onset_of_direct_absorption_at_1_per_μm_eV": 6.8, "onset_above_band_gap_eV": 0.58, "onset_of_direct_absorption_at_10_per_μm_eV": 6.96, "direct_absorption_at_589_nm_per_μm": 0, "efficiency_of_an_ideal_solar_cell_0.5_μm_thick_by_direct_absorption_percent": 0.0}, "measured": ["Measured on La2Si2O7 (phase not stated): refractive index 1.752 (at 589 nm, least principal value).", "Measured on La2Si2O7 (phase not stated): refractive index 1.762 (at 589 nm, greatest principal value)."], "structure": {"cell": {"a": 7.269, "b": 9.497, "c": 4.771, "beta": 100.81}, "sites": [["La", "4g", 0, 0.3029, 0], ["Si", "4i", 0.2116, 0, 0.4194], ["O", "2c", 0, 0, 0.5], ["O", "4i", 0.3647, 0, 0.7146], ["O", "8j", 0.2344, 0.1415, 0.2347]], "relaxed_in": "r²SCAN", "starting_structure": "a calculated one from the Alexandria database"}, "ground_state": {"method": "r²SCAN", "program": "dft", "energy_above_hull_meV_per_atom": 62, "magnetic_order": "none"}, "notes_on_the_results": {"notes": ["Every transition is moved up by 1.15 eV, which makes the least direct gap 6.30 eV, as in HSE06. The band gap in HSE06 is 6.22 eV, and without phonons nothing is absorbed between the two.", "The transition across r²SCAN's least direct gap, at Γ, is weak: its Kane energy 2|p|²/m is 0.11 eV, as a mean over polarisations. The first transition at that point whose mean Kane energy is 1 eV or more lies 0.95 eV higher.", "Direct absorption that is under 1 per μm, but can still matter in a thick piece, begins at the least direct gap of 6.30 eV.", "Some polarisation reaches 1 per μm at 6.71 eV, and at 6.87 eV all of them do, a spread of 0.16 eV. The first polarisation lies along b and the last nearly perpendicular to the ab plane, 90° apart.", "Up to 13 eV, the mean ε₂, smoothed, has a peak of 4.3 at 10.8 eV.", "The remaining notes are on the crystal's structure and ground state.", "The crystal lies 62 meV per atom above another structure of this formula, in space group P4_1."]}, "run_times": {"this_property": ["HSE06 single point with band energies (11 atoms, 36 k-points, bands at 5 k-points): 13 s on 16 vCPUs (AMD EPYC).", "r²SCAN single point with independent-particle optics, 2 runs (11 atoms, 120 k-points): 14 s (1 k-point for the optics, 46 empty bands) and 2.0 min (59 empty bands) on 4 vCPUs (AMD EPYC).", "Together these used 12 vCPU-minutes."]}}